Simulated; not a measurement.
{"formula": "Ba3Au", "space_group": "Cmcm", "property": "electric field gradients and quadrupole couplings", "method": {"name": "r²SCAN+rVV10", "program": "dft", "known_error": "In our tests on 74 crystals, none a known magnet or with a U, 83 quadrupole couplings lay typically 10% from the measured ones, but small ones can be far off, and in four salts with nearly degenerate d orbitals Fe's Mössbauer splittings were mostly 1.6 to 3 times too large."}, "notes": ["The gradients are for atoms at rest. Vzz is the tensor's principal value of largest size. A coupling is the size of eQVzz/h, for the isotope's tabulated quadrupole moment Q (Stone, IAEA, INDC(NDS)-0833, 2021). A site's number counts its element's sites in the structure's order. The gradients are calculated with harder PAW data than usual, which can change the gradients at elements other than Au by about a tenth.", "Spin–orbit coupling is left out, which can move the gradients at and beside Au. In our tests it moved some heavy elements' by next to nothing, and Bi's in Bi₂Se₃ by over half.", "The remaining notes are on the crystal's structure and ground state.", "r²SCAN+rVV10 can give a metal moments that are too large, or that the real one lacks, and can choose the wrong order."], "caution": "Some of these results are doubtful; see the notes after them.", "structure": {"cell": {"a": 4.458, "b": 14.679, "c": 11.338}, "sites": [["Ba", "4c", 0, 0.0879, 0.25], ["Ba", "8f", 0, 0.3576, 0.0755], ["Au", "4c", 0, 0.7512, 0.25]], "relaxed_in": "r²SCAN+rVV10", "starting_structure": "a calculated one from the Alexandria database"}, "values": {"sites": {"Ba1": {"Vzz_1e21_V_per_m2": 4.94, "asymmetry": 0.62, "isotope": "137Ba", "quadrupole_coupling_size_MHz": 28.2, "highest_NQR_line_MHz": 15.0}, "Ba2": {"Vzz_1e21_V_per_m2": 4.53, "asymmetry": 0.24, "isotope": "137Ba", "quadrupole_coupling_size_MHz": 25.8, "highest_NQR_line_MHz": 13.0}}}, "ground_state": {"method": "r²SCAN+rVV10", "program": "dft", "energy_above_hull_meV_per_atom": 8, "magnetic_order": "ferromagnetic", "kind_of_order_is_decided_in_this_method": false}, "notes_on_the_results": {"notes": ["The run for the nuclei lost most of the crystal's weak moments, so its values aren't those of the magnetic state.", "By Löwdin's projections, Au's d orbitals hold 9.68 electrons, and dxy + dx²−y² − (dxz + dyz)/2 − dz² is +0.01, with z along the axis of Vzz. These counts move charge from anions to cations, so they compare only between sites with like neighbours, and to about 0.03 electron. A positive imbalance makes Vzz more positive, but uneven p orbitals, which aren't counted, often outweigh it.", "At Ba1 and Ba2, a coarser mesh of k-points may change the gradient by up to a quarter, or by 0.04 × 10²¹ V/m² where it is small.", "Where the asymmetry is near 1, Vzz's sign and axis say little.", "The remaining notes are on the crystal's structure and ground state.", "Another structure of this formula, one from our own calculations in space group P6_322, lies 8 meV per atom below the crystal.", "The magnetic order is undecided, since a rougher run with opposed spins, which are slight within the atomic spheres, ended near or below parallel spins and wasn't followed up."]}, "run_times": {"this_property": ["r²SCAN+rVV10 single point with electric field gradients, 2 runs (8 atoms, spin-polarised, 800 eV cutoff): 7.9 min (576 k-points) and 16 min (1,080 k-points) on 16 vCPUs (AMD EPYC).", "r²SCAN+rVV10 single point, 2 runs (8 atoms, 288 k-points, spin-polarised): 2.3 to 3.1 min each on 16 vCPUs (AMD EPYC).", "Together these used 7.7 vCPU-hours."]}}